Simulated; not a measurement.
{"formula": "Sc4Ir2In5", "space_group": "P2/m", "property": "electric field gradients and quadrupole couplings", "method": {"name": "r²SCAN", "program": "dft", "known_error": "These runs use's own PAW data, which differ from the ground state's."}, "notes": ["The gradients are for atoms at rest. Vzz is the tensor's principal value of largest size. A coupling is the size of eQVzz/h, for the isotope's tabulated quadrupole moment Q (Stone, IAEA, INDC(NDS)-0833, 2021). A site's number counts its element's sites in the structure's order.", "Spin–orbit coupling is left out, which can move the gradients at and beside Ir and In. In our tests it moved some heavy elements' by next to nothing, and Bi's in Bi₂Se₃ by over half."], "structure": {"cell": {"a": 7.604, "b": 3.246, "c": 9.456, "beta": 94.39}, "sites": [["Sc", "2m", 0.2944, 0, 0.5615], ["Sc", "2m", 0.3172, 0, 0.1463], ["Ir", "2n", 0.4184, 0.5, 0.3569], ["In", "1b", 0, 0.5, 0], ["In", "2n", 0.0407, 0.5, 0.3311], ["In", "2n", 0.3357, 0.5, 0.8549]], "relaxed_in": "r²SCAN", "starting_structure": "a calculated one from the Alexandria database"}, "values": {"sites": {"Sc1": {"Vzz_1e21_V_per_m2": -1.45, "asymmetry": 0.76, "isotope": "45Sc", "quadrupole_coupling_size_MHz": 7.73, "highest_NQR_line_MHz": 1.56}, "Sc2": {"Vzz_1e21_V_per_m2": 3.64, "asymmetry": 0.09, "isotope": "45Sc", "quadrupole_coupling_size_MHz": 19.4, "highest_NQR_line_MHz": 4.15}, "Ir": {"Vzz_1e21_V_per_m2": 23.3, "asymmetry": 0.12, "Vzz_axis": "along b", "isotope": "191Ir", "quadrupole_coupling_size_MHz": 460, "highest_NQR_line_MHz": 231}, "In1": {"Vzz_1e21_V_per_m2": -14.6, "asymmetry": 0.38, "isotope": "115In", "quadrupole_coupling_size_MHz": 272, "highest_NQR_line_MHz": 44.8}, "In2": {"Vzz_1e21_V_per_m2": -13.9, "asymmetry": 0.13, "isotope": "115In", "quadrupole_coupling_size_MHz": 259, "highest_NQR_line_MHz": 43.0}, "In3": {"Vzz_1e21_V_per_m2": -12.6, "asymmetry": 0.34, "isotope": "115In", "quadrupole_coupling_size_MHz": 235, "highest_NQR_line_MHz": 38.7}}}, "ground_state": {"method": "r²SCAN", "program": "dft", "energy_above_hull_meV_per_atom": 9, "magnetic_order": "none"}, "notes_on_the_results": {"notes": ["By Löwdin's projections in the DFT code, Ir's d orbitals hold 8.11 electrons, and dxy + dx²−y² − (dxz + dyz)/2 − dz² is +0.08, with z along the axis of Vzz. These counts move charge from anions to cations, so they compare only between sites with like neighbours, and to about 0.03 electron. A positive imbalance makes Vzz more positive, but uneven p orbitals, which aren't counted, often outweigh it.", "The gradient at Ir is less sure than the known error says.", "At Sc1, Sc2, In1, In2 and In3, a coarser mesh of k-points may change the gradient by up to a quarter, or by 0.04 × 10²¹ V/m² where it is small."]}, "run_times": {"this_property": ["r²SCAN single point with electric field gradients (11 atoms, 780 k-points): 84 s on 4 vCPUs (Intel Xeon).", "r²SCAN single point with electric field gradients on a coarser k-mesh as a check (11 atoms, 400 k-points): 97 s on 4 vCPUs (Intel Xeon).", "r²SCAN single point (11 atoms, 400 k-points): 21 s on 16 vCPUs (AMD EPYC).", "Together these used 18 vCPU-minutes."]}}